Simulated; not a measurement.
{"formula": "HfZrRh4Zn2", "space_group": "P4/mmm", "property": "optical response and colour of a metal", "method": {"name": "r²SCAN", "program": "dft", "known_error": "In our tests on 21 metals, its reflectance near 633 nm missed the measured one by 4 percentage points in the median, but by 19 to 28 in copper, TiN and AuAl₂, and in an earlier test by 38 in VN."}, "notes": ["The spectrum is that of independent particles, without local fields or spin–orbit coupling. The free electrons' damping isn't calculated, but taken as 0.1 eV. The transitions between bands are smeared by 0.1 eV, and their lifetimes, which would smooth peaks and dips, are left out.", "A reflectance is a flat surface's at normal incidence, and the colour is that of its mirror reflection in daylight. They and ε are means over polarisations. The film is free-standing and has that mean ε, and the sunlight is AM1.5G. The sphere is far smaller than the wavelength, and a value for a range is a mean over photon energy. The dip is the lowest clear local minimum from 390 to 750 nm, and its place is only rough.", "The lowest plasmon is taken as the first energy at which ε₁ rises through zero with an ε₂ under 2, or under 5 if that zero is sharp. The strongest peak of energy loss can lie far higher. Over 8 eV ε₁ often grazes zero, so the plasmon can be many eV wide, and another zero could have counted. Its energy hasn't been tested against measurement."], "values": {"unscreened_plasma_energy_of_free_electrons_eV": 2.98, "polarisation_of_plasmon_and_onset": "none, as they are those of the mean ε", "lowest_plasmon_eV": 14.81, "interband_onset_eV": null, "reflectance_percent": {"450 nm": 48, "550 nm": 35, "633 nm": 58, "650 nm": 59}, "permittivity_at_633_nm": {"ε1": -5.7, "ε2": 15}, "dip_in_reflectance": {"wavelength_nm": 530, "reflectance_percent": 32}, "interband_ε2": {"0.5 eV": 54, "0.75 eV": 55, "1 eV": 47, "1.25 eV": 39, "1.5 eV": 32, "2 eV": 13, "3 eV": 14, "5 eV": 14}, "plasmonic_quality_−ε1/ε2_at_633_nm": 0.38, "colour_CIELAB": {"L*": 70, "a*": 20, "b*": -6, "C*": 20}, "sunlight_absorbed_by_an_opaque_piece_percent": 44, "daylight_through_a_10_nm_film_percent": 40, "width_of_hyperbolic_range_eV": 0.0, "absorption_of_a_small_sphere_in_water_um2_per_um3": {"400 to 700 nm": 15, "700 to 1350 nm": 4.3}, "mean_interband_ε2_from_800_to_2500_nm": 45}, "structure": {"cell": {"a": 4.415, "c": 6.24}, "sites": [["Hf", "1a", 0, 0, 0], ["Zr", "1d", 0.5, 0.5, 0.5], ["Rh", "4i", 0, 0.5, 0.2482], ["Zn", "1b", 0, 0, 0.5], ["Zn", "1c", 0.5, 0.5, 0]], "relaxed_in": "r²SCAN", "starting_structure": "a calculated one from the Open Quantum Materials Database"}, "ground_state": {"method": "r²SCAN", "program": "dft", "energy_above_hull_meV_per_atom": 0, "magnetic_order": "none"}, "notes_on_the_results": {"notes": ["The mean ε₁ first rises through zero at 0.41 eV, but with an ε₂ of 68 that is too damped to count as a plasmon. The lowest zero that is sharp, or has little loss, is the plasmon at 14.81 eV.", "Up to 8 eV, the mean ε₂ of the transitions between bands has local peaks of 18 at 2.8 eV and 21 at 3.7 eV. It is already over 1 at 0.3 eV, the lowest energy that is looked at, so no onset is given. A clear window, in which it stays under 1 just above the plasmon, is looked for only where the plasmon lies under 5 eV.", "Between 0.5 and 5 eV, a small sphere of it in water absorbs with its most prominent peak at 2.16 eV, where its cross-section for each volume is 22 μm² per μm³ and ε is −0.59 + 9.4i for the polarisation that absorbs most. By 5 eV that cross-section has risen further, to 37. The sphere's plasmon needs ε₁ near −3.5 and a small ε₂.", "From 4.43 eV to 4.69 eV, ε₁ is negative for one polarisation and positive for another, and that is the widest of several such stretches. But to count as hyperbolic it has to be larger in size than ε₂ in both, and no such range is 0.05 eV wide. Within that stretch it comes nearest at 4.56 eV, where ε is 0.24 + 13i across c and −0.60 + 12i along c."]}, "run_times": {"this_property": ["r²SCAN single point with independent-particle optics (8 atoms, 490 k-points, 245-point k-mesh for the optics, 135 bands, k·p interpolation between the k-points): 79 s on 4 vCPUs (AMD EPYC)."]}}